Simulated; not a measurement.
{"formula": "ScCo4Zn", "space_group": "F-43m", "property": "orbital make-up of the electronic states", "method": {"name": "r²SCAN, with Löwdin's projections of the states", "program": "our DFT code", "known_error": "In our tests on 61 crystals, our DFT code and VASP agreed within 0.05 eV on a centre and 1 point on a share nine times in ten, but another choice of orbitals often changes a share by 10 to 60% of itself, and typically moves a centre by 0.1 eV, or by 0.3 for an early metal's d and 0.7 for a metal's p."}, "notes": ["Our DFT code projects the states on free atoms' orbitals, made orthogonal by Löwdin's method, and our own script averages over energy, so counts and shares are approximate.", "A shell's centre is the mean energy of the middle 80% of its filled states, over all its element's atoms, and its marks are the means around their 10% and 90% points. Its count includes its share of the bonds, so a formally empty shell has one too.", "In our tests against measurement (in arXiv:1505.05245 and arXiv:2007.11150), r²SCAN put the d states of Zn and Cd 1.6 to 3.2 eV too high.", "Energies are from the Fermi level, and states are counted down to −12 eV, or −17 for Sc 3d and Zn 3d. A shell may have gaps between its marks, so its centre is a mean and needn't be a level. Weight in a distant band can pull a mark far out, and the centre too.", "Densities of states are of both spins, and are converged to about 5%, except beside narrow peaks and in dips. Those at the Fermi level are averaged over about 0.1 eV, so beside a steep edge they take in its tail.", "The rest of the states lies in shells that aren't named, such as most elements' outer s, or in no orbital, as between the atoms. Most metals' empty p shells aren't projected on, so their neighbours' counts and shares take in part of that weight.", "The d shell of Sc is wide enough to take in part of the neighbours' states, so its weight in the filled states and at the Fermi level can be too high.", "The remaining notes are on the crystal's structure and ground state.", "r²SCAN puts the magnetic metals Cr, Fe and Co too low in energy beside many of their compounds, so one that has been made can seem unstable, most of all where that element is among its competing phases.", "r²SCAN can give a metal moments that are too large, or that the real one lacks, and can choose the wrong order."], "values": {"filled_shells": {"Sc 3d": {"electrons_per_atom": 2.1, "centre_eV": -2.4, "lower_mark_eV": -5.3, "upper_mark_eV": -0.5}, "Co 3d": {"electrons_per_atom": 7.8, "centre_eV": -2.77, "lower_mark_eV": -4.6, "upper_mark_eV": -1.0}, "Zn 3d": {"electrons_per_atom": 10.0, "centre_eV": -7.39, "lower_mark_eV": -7.5, "upper_mark_eV": -7.2}}, "states_at_the_fermi_level_per_eV_per_atom": 0.98, "mean_states_per_eV_per_atom_in_ranges_from_the_fermi_level": {"−1.5 to 0 eV": 0.77, "−0.3 to 0 eV": 0.71, "0 to 0.3 eV": 1.24, "0 to 1.5 eV": 0.9}, "shares_at_the_fermi_level_percent": {"Co 3d": 77, "Sc 3d": 9, "the rest": 14}, "states_at_the_fermi_level_per_eV_per_atom_of_its_element": {"Sc 3d": 0.53, "Co 3d": 1.13, "Zn 3d": 0.012}}, "structure": {"cell": {"a": 6.762}, "sites": [["Sc", "4a", 0, 0, 0], ["Co", "16e", 0.625, 0.625, 0.625], ["Zn", "4c", 0.25, 0.25, 0.25]], "relaxed_in": "r²SCAN", "starting_structure": "a calculated one from the Open Quantum Materials Database"}, "ground_state": {"method": "r²SCAN", "program": "our DFT code", "energy_above_hull_meV_per_atom": 12, "magnetic_order": "ferromagnetic"}, "notes_on_the_results": {"notes": ["Within 1.5 eV of the Fermi level the density of states, per eV and atom and averaged over about 0.1 eV, is highest (1.41) at +0.70 eV. It stays above half of that from +0.48 to +1.03 eV. Within 1.5 eV of the Fermi level it is lowest (0.43) at the upper end of that range."]}, "run_times": {"this_property": ["Our DFT code, r²SCAN single point with density of states (6 atoms, 9×9×9 k-mesh, 17×17×17 k-mesh for the density of states, spin-polarised): 64 s on 4 vCPUs (AMD EPYC)."]}}